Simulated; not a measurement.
{"property": "capture of carriers at a defect's level", "host": "β-Si₃N₄", "formula": "Si3N4", "space_group": "P6_3/m", "defect": "an interstitial H next to an interstitial H", "symbol": "H_i–H_i", "level": "(-1/-2)", "method": "Every value is calculated by DFT, and not measured, in our plane-wave PAW DFT code. Each is under its method's name: the screened hybrid HSE06; DD-r²SCAN, which is r²SCAN with a share of 1/ε∞ = 0.248 of unscreened exact exchange; the middle-range hybrid HISS; or plain r²SCAN, whose gap is too narrow. The cell has 168 sites, on r²SCAN's lattice, with one mean-value k-point and smooth cutoffs centred on 480 eV (HSE06 and HISS) and 510 eV (DD-r²SCAN and r²SCAN). Each charge's start came from a search of many sites, shapes and spins in r²SCAN and HSE06, on an earlier build. HSE06 relaxed those starts. To find two states that a downhill path joins, one charge's structure is then given the other charge and relaxed. Each method relaxed both states at those spins, and followed each along the line through the minima, with closed shells kept unpolarised. Lower electronic states were searched for at both minima's structures, and not at the other points. The points take a looser SCF tolerance than the default, which moved a test's energy by under 0.2 meV. Where the carrier leaves its orbital on the defect, the difference of the two curves is extended as a straight line. Levels have Kumagai and Oba's correction (Phys. Rev. B 89, 195205), and count from that method's own band edges. The ions beyond the cell are added, as a second vibration that a point charge displaces, to the relaxation energies, Huang–Rhys factors, light, barriers and cross-sections. Cross-sections follow Alkauskas, Yan and Van de Walle (Phys. Rev. B 90, 075202), on each method's anharmonic curves. All take HSE06's electron–phonon coupling with the bands within 26 meV of the edge, uncorrected for the cell's charge, and a point charge's Sommerfeld factor at HSE06's harmonic mean mass. That analysis is by our own code. There is no spin–orbit coupling, dispersion term, vibrational entropy or narrowing of the gap by vibrations.", "lab_check": {"result": "This kind missed most of the marks that were set before it was compared with measurements. Only its levels passed. The figures are HSE06's, mostly for Si, Ge and GaN, and no gate oxide or silicon nitride was checked.", "levels": "Passed in HSE06 and DD-r²SCAN, and missed in the other two. 55 of 57 were found, and missed by 0.13 eV on average (10% of the gap), and by up to 0.67. DD-r²SCAN's missed by 0.13, HISS's by 0.18 and r²SCAN's by 0.28. Differences within a host missed by 0.14 eV, which is 90% of their mean size, though those over 0.2 eV had the right sign in 93% of pairs. The only three in oxides (Ga₂O₃ and ZnO) were all about 0.4 eV too shallow (34 to 71% of their depth). HSE06's gaps of GaN and AlN are 8% too narrow, and the other hybrids' 5 to 16% too wide. Oxides' gaps may be further off.", "relaxation_energies": "Missed. 20 were too large by 0.17 eV on average (53% of the measured mean), as an offset and not a factor, and the other hybrids' were larger still. In GaN about 0.07 eV of that comes from how the measured ones are defined. Changes within a host were good to 28%, and those over 0.1 eV had the right sign in 96% of pairs. Ten phonon energies were 37% too low, largely as they leave out the ions beyond the cell.", "light": "Missed. All 16 energies were too low, by 0.45 eV on average (17%; DD-r²SCAN's missed by 12% and HISS's by 11%) and by up to 1.3 in ZnO, though changes over 0.2 eV within a host all had the right sign. Ten widths in GaN were within 11% on average, but their order was unreliable.", "cross_sections": "Missed badly. 30 of 44 got a value. The 16 that release under three times their relaxation energy were off by a median factor of 10, and by up to 10⁵. The other 14 were off by a median factor of about 6,000, and by up to 10¹⁰ or more, nearly all too low, as were all 7 at attractive centres.", "barriers": "Missed. The cross-sections' own had a value for only 11, which missed by 0.02 eV on average, or as much as their size. Of the 16 classical barriers on the curves, 8 were under 0.1 eV, and the rest were 0.12 to 2.3 eV. So a high barrier or a small cross-section here doesn't show that the real capture is slow."}, "known_error": "A random sample, of 69 levels of 25 defects, was repeated in HSE06 in a cell about twice as large, at one k-point. In gaps over 2 eV the levels moved by 0.3% of the gap on average, the relaxation energies by 1.5% of their mean and the barriers by 5% of theirs. In narrower gaps those were 1.3%, 7% and 27%, the last mostly in a few cases. Cross-sections typically moved under twofold, but at worst by over 10⁵ (in Ge). By the later, fuller set of those repeats, about one in nine distances between the minima, and one in seven Huang–Rhys factors, moved by 10% or more. Searching 26 crossings in all coordinates changed their barriers by about 20% of their mean, and lowered 5 by over 0.1 eV. In a small cell, VASP's HSE06 repeated 172 sums of the two relaxation energies to 0.3% of their mean in the wider gaps, and to 0.5% in the narrower. In one more it ended in another electronic state, and was 55% higher. A barrier that rests on an extended curve is rough. Searching 61 defects again, with three times the random moves, found a lower state at 7 of their 183 stable charges (4%).", "definitions": "Q is the mass-weighted distance along the straight line from the higher charge's minimum (x = 0) to the lower's (x = 1). A charge's relaxation energy is its energy at the other's structure above its own minimum. Its phonon energy is from the cell's curvature along Q about that minimum, and its Huang–Rhys factor counts the phonons in its relaxation. A barrier on the curves is the least classical energy at which the two states meet, with the carrier at its band's edge. Tunnelling or a crossing off the line can make a real activation energy far lower, and a repulsive centre's field adds to it. Marcus's is (released − λ)²/4λ, for the mean relaxation energy λ, where the two are within twofold. A capture is inverted if it releases more than the final charge's relaxation energy. Light's energies are vertical ones, between the level and that band's edge. They're given where they lie in the gap and both charges keep the carrier on the defect, and don't show that it glows. A width is at half height, for a Gaussian. It takes one vibration along the line for all those in the cell, and so is narrower than they would give wherever soft and stiff ones both take part. A cross-section is for direct capture by many phonons alone, into one final structure, and is the coefficient over √(3kT/m), with the density-of-states mass. It leaves out capture through excited or hydrogen-like states, other vibrations, Auger capture and light, so a real one can be far larger. The carrier is taken to be in its band, though many oxides trap holes by themselves. A host's atom between the sites, with an empty site beside it, has sometimes just swung aside by about 1 Å, with its bonds whole. A small v is a vacancy.", "notes_with_values_in_HSE06_unless_they_name_another_method": ["Some of these results are doubtful; see the notes after them."], "band_gap_eV": {"HSE06": 5.77, "DD-r²SCAN": 6.95, "HISS": 6.62, "r²SCAN": 4.99}, "level_above_valence_band_eV": {"HSE06": 2.5, "DD-r²SCAN": 3.05, "HISS": 2.93, "r²SCAN": 1.97}, "distance_between_the_minima_u½Å": {"HSE06": 1.37, "DD-r²SCAN": 1.42, "HISS": 1.47, "r²SCAN": 1.24}, "longest_move_of_an_atom_Å": {"HSE06": 0.29, "DD-r²SCAN": 0.31, "HISS": 0.31, "r²SCAN": 0.26}, "part_of_each_relaxation_energy_from_ions_beyond_the_cell_eV": 0.21, "states": [{"charge": -1, "net_spin_μB": 1, "structure_in_HSE06": "One H lies between the sites, with 2 Si at 1.61 Å. One H lies between the sites, with 2 Si at 1.81 Å and 4 N at 1.92 to 2.17 Å. Those two atoms are 2.21 Å apart.", "relaxation_energy_eV": {"HSE06": 0.96, "DD-r²SCAN": 1.08, "HISS": 1.18, "r²SCAN": 0.81}, "phonon_energy_meV": {"HSE06": 64, "DD-r²SCAN": 68, "HISS": 69, "r²SCAN": 61}, "Huang_Rhys_factor": {"HSE06": 13.0, "DD-r²SCAN": 15.0, "HISS": 16.0, "r²SCAN": 12.0}}, {"charge": -2, "net_spin_μB": 0, "structure_in_HSE06": "One H lies between the sites, with 2 Si at 1.61 Å. One H lies between the sites, with 2 Si at 1.60 Å. Those two atoms are 2.38 Å apart.", "relaxation_energy_eV": {"HSE06": 1.62, "DD-r²SCAN": 1.82, "HISS": 1.91, "r²SCAN": 1.39}, "phonon_energy_meV": {"HSE06": 82, "DD-r²SCAN": 84, "HISS": 84, "r²SCAN": 83}, "Huang_Rhys_factor": {"HSE06": 19.0, "DD-r²SCAN": 21.0, "HISS": 22.0, "r²SCAN": 16.0}}], "electron_capture": {"reaction": "H_i–H_i(-1) + e⁻ → H_i–H_i(-2)", "centre": "repulsive", "energy_released_eV": {"HSE06": 3.26, "DD-r²SCAN": 3.9, "HISS": 3.69, "r²SCAN": 3.02}, "Marcus's_barrier_eV": {"HSE06": 0.75, "DD-r²SCAN": 1.03, "HISS": 0.74, "r²SCAN": 0.83}, "emitted_light_eV": {"HSE06": 1.64, "DD-r²SCAN": 2.08, "HISS": 1.78, "r²SCAN": 1.63}, "its_width_at_0_K_eV": {"HSE06": 0.92, "DD-r²SCAN": 0.97, "HISS": 0.97, "r²SCAN": 0.89}, "absorbed_light_that_frees_the_carrier_eV": {"HSE06": 4.23, "DD-r²SCAN": 4.98, "HISS": 4.88, "r²SCAN": 3.83}, "direct_multiphonon_cross_section_at_300_K_cm²": {"HSE06": 1.2e-20, "DD-r²SCAN": 7.8e-22, "HISS": 7.4e-21, "r²SCAN": 1e-20}, "its_range_among_the_hybrids_in_decades": 1.2, "in_HSE06": {"coupling_eV_per_u½Å": 0.035, "coupling_taken_at": "H_i–H_i(-2)", "Sommerfeld_factor_at_300_K": 0.0019, "coefficient_at_300_K_cm³_per_s": 1.6e-13, "cross_section_cm²": {"150 K": 1e-21, "450 K": 6.1e-20}, "its_activation_energy_near_300_K_eV": 0.1}}, "hole_capture": {"reaction": "H_i–H_i(-2) + h⁺ → H_i–H_i(-1)", "centre": "attractive", "energy_released_eV": {"HSE06": 2.5, "DD-r²SCAN": 3.05, "HISS": 2.93, "r²SCAN": 1.97}, "barrier_rests_on_an_extended_curve_in": "r²SCAN", "barrier_on_the_curves_eV": {"DD-r²SCAN": "not found, as the level stops moving", "HISS": "not found, as the level stops moving"}, "Marcus's_barrier_eV": {"HSE06": 0.28, "DD-r²SCAN": 0.44, "HISS": 0.31, "r²SCAN": 0.17}, "emitted_light_eV": {"HSE06": 1.54, "DD-r²SCAN": 1.97, "HISS": 1.75, "r²SCAN": 1.16}, "its_width_at_0_K_eV": {"HSE06": 0.55, "DD-r²SCAN": 0.56, "HISS": 0.56, "r²SCAN": 0.53}, "absorbed_light_that_frees_the_carrier_eV": {"HSE06": 4.12, "DD-r²SCAN": 4.87, "HISS": 4.84, "r²SCAN": 3.36}, "doubts_on_the_cross_section": "An attractive centre often captures much faster through its hydrogen-like states.", "direct_multiphonon_cross_section_at_300_K_cm²": {"HSE06": 3.4e-20, "r²SCAN": 3.7e-18}, "in_HSE06": {"coupling_eV_per_u½Å": 0.0096, "coupling_taken_at": "H_i–H_i(-1)", "Sommerfeld_factor_at_300_K": 41.0, "coefficient_at_300_K_cm³_per_s": 3.9e-13, "cross_section_cm²": {"150 K": 5.7e-20, "450 K": 3.6e-20}, "its_activation_energy_near_300_K_eV": -0.01}}, "agreement_between_methods": {"the_level_lies": {"in the gap's lower half": "HSE06, DD-r²SCAN, HISS and r²SCAN"}, "the_lower_barrier_on_the_curves_is": {"the electron's": "HSE06 and r²SCAN"}, "the_electron's_capture_is": {"inverted": "HSE06, DD-r²SCAN, HISS and r²SCAN"}, "the_hole's_capture_is": {"inverted": "HSE06, DD-r²SCAN, HISS and r²SCAN"}, "range_of_λ_among_the_hybrids_as_percent_of_its_mean": 18}, "atoms_in_HSE06": {"orbital_that_takes_the_carrier": "By Löwdin's projections at x = 0.5 and one k-point, which can make like atoms differ, it has 25% on H2 (mostly s), 18% on N1 (mostly p) and 18% on N2 (mostly p), and 1% on the half of the atoms that is furthest from the defect.", "bonds_and_near_distances_that_change_most_Å_from_-1_to_-2": ["Si3–H2 1.812 → 1.596", "Si4–H2 1.813 → 1.597", "Si4–N9 1.769 → 1.856", "Si3–N8 1.769 → 1.856", "Si5–N7 1.718 → 1.685", "Si2–N1 1.769 → 1.741"], "columns": "atom | place at x = 0, in Å from the defect's middle | move to x = 1, in Å | moments at x = 0 and 1, in μB | Bader charges likewise", "nearest_atoms": ["H1 | 0.10 -1.10 0.00 | 0.00 -0.01 0.00 | 0.01 0.00 | -0.76 -0.79", "H2 | -0.10 1.10 0.00 | 0.23 0.18 0.00 | 0.23 0.00 | -0.25 -0.79", "Si3 | 1.01 0.80 -1.41 | -0.06 0.03 0.11 | 0.07 0.00 | 3.17 3.17", "Si4 | 1.01 0.80 1.41 | -0.06 0.03 -0.11 | 0.07 0.00 | 3.17 3.17", "N1 | -0.60 0.13 -1.58 | -0.03 -0.03 -0.05 | 0.15 0.00 | -2.28 -2.36", "N2 | -0.60 0.13 1.58 | -0.03 -0.03 0.05 | 0.15 0.00 | -2.28 -2.36", "N3 | -1.72 -2.17 0.00 | 0.00 -0.01 0.00 | 0.00 0.00 | -2.39 -2.39", "N4 | 0.83 -2.44 -1.48 | 0.00 -0.01 0.00 | 0.00 0.00 | -2.38 -2.38", "N5 | 0.83 -2.44 1.49 | -0.01 -0.01 0.00 | 0.00 0.00 | -2.38 -2.38", "N6 | -2.02 2.08 0.00 | 0.00 -0.01 0.00 | 0.02 0.00 | -2.38 -2.39", "N7 | 1.92 0.31 0.00 | 0.05 -0.06 0.00 | 0.04 0.00 | -2.37 -2.38", "Si5 | 3.47 -0.42 0.00 | 0.03 -0.03 0.00 | 0.01 0.00 | 3.19 3.19", "N8 | 1.86 0.33 -2.88 | -0.02 0.01 0.04 | 0.00 0.00 | -2.39 -2.37", "N9 | 1.86 0.33 2.88 | -0.02 0.01 -0.04 | 0.00 0.00 | -2.39 -2.37"]}, "curves_in_HSE06": {"columns": "x | Q in u½Å | the cell's energy in eV above its own minimum, of H_i–H_i(-1) | of H_i–H_i(-2). Brackets mark a point that the curve leaves out, as one charge's electrons are changing their state there or before it, and a dash one that wasn't obtained.", "points": ["-1.61 | -2.20 | 2.558 | (6.859)", "-1.18 | -1.61 | 1.393 | (5.481)", "-0.78 | -1.06 | 0.607 | 4.022", "-0.40 | -0.55 | 0.158 | 2.658", "0.00 | 0.00 | 0.000 | 1.415", "0.25 | 0.34 | 0.055 | 0.814", "0.50 | 0.68 | 0.210 | 0.368", "0.75 | 1.02 | 0.446 | 0.093", "1.00 | 1.37 | 0.756 | 0.000", "1.31 | 1.79 | 1.260 | 0.144", "1.63 | 2.22 | 1.977 | 0.602", "1.95 | 2.67 | (2.963) | 1.397", "2.30 | 3.15 | (4.297) | 2.592"]}, "host_crystal": {"primitive_cell_Å": ["0.0000 0.0000 -2.9061", "3.8027 -6.5865 0.0000", "-7.6055 0.0000 0.0000"], "supercell_matrix": [[0, 2, 1], [0, 1, -1], [-4, -1, 0]], "nearest_image_Å": 13.2, "means_over_directions_in_r²SCAN": {"optical_permittivity": 4.02, "static_permittivity": 7.75, "mean_longitudinal_optical_phonon_meV": 130}, "masses_of_one_band_and_valley_in_HSE06": {"electron": {"density_of_states": 0.71, "harmonic_mean": 0.47}, "hole": {"density_of_states": 1.0, "harmonic_mean": 0.96}}}, "notes_on_the_results": {"notes_with_values_in_HSE06_unless_they_name_another_method": ["This H_i–H_i(-1) lies 1.66 eV above the lowest that was found at that charge, and so is metastable. The level between the two charges' lowest states is at 4.17 eV from the valence band's edge.", "H_i–H_i(-1) is never the lowest charge (a negative U), by at least 0.85 eV: 0 and -2 are equal at 5.02 eV from the valence band's edge.", "In the search for starts this pair at -2 lay above its separated parts at every Fermi level, so there it isn't bound, and would last only while they can't move.", "In DD-r²SCAN and HISS the level stops moving along the line before it reaches the valence band. An excited state, which an extended curve may follow, or other motions could still take it there, so this doesn't show that holes are captured slowly.", "In DD-r²SCAN and HISS the carrier moves to other atoms on the way to the valence band, and the curves follow it. Its first orbital might still reach the band."]}, "run_times": ["HSE06 relaxation and search for lower electronic states in our DFT code, 4 runs (170 atoms): 20 to 27 s each on one H100.", "HSE06 in our DFT code: both charges' relaxations, the points of both curves, and the searches for lower electronic states (170 atoms): 147 s on one H100.", "HSE06 relaxation of the perfect supercell, and band edges in the primitive cell, in our DFT code (168 atoms): 27 s on one H200.", "HSE06 electron–phonon couplings with the band edges in our DFT code (170 atoms): 124 s on one H100.", "DD-r²SCAN in our DFT code: both charges' relaxations, the points of both curves, and the searches for lower electronic states (170 atoms): 150 s on one H100.", "DD-r²SCAN relaxation of the perfect supercell, and band edges in the primitive cell, in our DFT code (168 atoms): 17 s on one H200.", "HISS in our DFT code: both charges' relaxations, the points of both curves, and the searches for lower electronic states (170 atoms): 163 s on one H100.", "HISS relaxation of the perfect supercell, and band edges in the primitive cell, in our DFT code (168 atoms): 37 s on one H200.", "r²SCAN in our DFT code: both charges' relaxations, the points of both curves, and the searches for lower electronic states (170 atoms): 572 s on 32 vCPUs (AMD EPYC 9755).", "r²SCAN relaxation of the perfect supercell, and band edges in the primitive cell, in our DFT code (168 atoms): 12 s on 32 vCPUs (AMD EPYC)."]}